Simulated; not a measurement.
{"formula": "Sr2CuWO6", "space_group": "I4/mmm", "property": "band gap", "method": {"name": "HSE06, without phonons or spin–orbit coupling", "program": "dft", "known_error": "In our tests on nine magnetic oxides of copper, HSE06's gap was always wider than the measured one, by 1.4 eV on average."}, "notes": ["The least direct gap is taken within one spin.", "HSE06's band edges were sought on its k-mesh, at points where the ground state's bands lie at or near their edges, and where its own levels pointed to a narrower gap. So a place that symmetry doesn't fix is usually taken from those bands, and is only rough.", "Excitations within a partly filled d shell can absorb light far below this gap.", "HSE06 with spin–orbit coupling isn't set up here for magnets.", "Spin–orbit coupling, which is left out, may change this gap.", "Coordinates of k are in the reciprocal axes of the conventional cell.", "The remaining notes are on the crystal's structure and ground state.", "Without a U, r²SCAN can turn an insulating oxide or halide with moments into a metal.", "r²SCAN can give a metal moments that are too large, or that the real one lacks, and can choose the wrong order."], "caution": "The crystal's structure or ground state is in some doubt; see the notes after the results.", "values": {"band_gap_eV": 2.77, "gap_type": "indirect", "valence_top_at": "zone-boundary point k = (0.5, 0, 0.5)", "conduction_bottom_at": "Γ", "least_direct_gap_eV": 3.24, "least_direct_gap_at": "near k = (0.44, 0, 0)", "band_gap_with_spin_orbit_eV": null, "sizes_of_the_largest_moments_within_atomic_spheres_μB": {"Cu": 0.79}}, "measured": ["Measured on Sr2CuWO6 (I4/m): ordered moment 0.57 μB (for Cu, at 3 K, by neutron diffraction, on a powder).", "Measured on Sr2CuWO6 (I4/m): ordered moment 0.57 μB (for Cu, 3 K, high-flux neutron powder diffraction)."], "structure": {"cell": {"a": 5.702, "c": 7.647}, "sites": [["Sr", "4d", 0, 0.5, 0.25], ["Cu", "2a", 0, 0, 0], ["W", "2b", 0, 0, 0.5], ["O", "4e", 0, 0, 0.2501], ["O", "8h", 0.263, 0.263, 0]], "relaxed_in": "r²SCAN", "starting_structure": "a calculated one from the Materials Project"}, "ground_state": {"method": "r²SCAN", "program": "dft", "energy_above_hull_meV_per_atom": 47, "band_gap_eV": 0.0, "band_gap_with_spin_orbit_eV": 0.0, "magnetic_order": "ferromagnetic", "kind_of_order_is_decided_in_this_method": false}, "notes_on_the_results": {"notes": ["Both edges belong to the minority spin.", "The structure was relaxed as a metal's, since r²SCAN leaves it no gap.", "The remaining notes are on the crystal's structure and ground state.", "The crystal's relaxation began in space group Fm-3m with 10 atoms in the primitive cell, and didn't keep that symmetry.", "Another structure of this formula, a measured one (COD 1533206) in space group I4/m, lies 20 meV per atom below the crystal.", "The magnetic order is undecided, since the lowest states are too close to rank with confidence."]}, "run_times": {"this_property": ["HSE06 single point with band energies (10 atoms, 5×5×5 k-mesh, bands at 4 k-points, spin-polarised): 37 s on 16 vCPUs (Intel Xeon)."]}}